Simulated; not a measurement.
{"formula": "SrMg3SiN4", "space_group": "I4_1/a", "property": "relaxed structure and ground state", "method": {"name": "BLYP", "program": "dft", "in_general": "The crystal is relaxed with density functional theory in a plane-wave PAW code, using BLYP, a GGA functional, with spin. DFT starts from a learned potential's guess (PET-MAD or PET-OMat) where that lies near the starting structure, and from the starting structure too where the guess goes far. A few collinear magnetic orders are tried wherever a moment survives, and the relaxation keeps the starting symmetry unless such an order lowers it. All this is at 0 K, for perfectly ordered crystals, without zero-point energy, spin–orbit coupling, a Hubbard U or long-range dispersion forces."}, "values": {"volume_Å3_per_atom": 13.03, "density_g_per_cm3": 3.46, "formation_energy_eV_per_atom": -1.032, "band_gap_eV": 2.55, "least_direct_gap_eV": 2.85, "magnetic_order": "none"}, "structure": {"origin_choice": 2, "cell": {"a": 11.71, "c": 13.682}, "sites": [["Sr", "16f", 0.2398, 0.0122, 0.3264], ["Mg", "16f", 0.0048, 0.3911, 0.8203], ["Mg", "16f", 0.0229, 0.4102, 0.5598], ["Mg", "16f", 0.0262, 0.4038, 0.0619], ["Si", "16f", 0.0353, 0.4271, 0.3068], ["N", "16f", 0.0449, 0.0956, 0.417], ["N", "16f", 0.053, 0.0776, 0.2001], ["N", "16f", 0.079, 0.0745, 0.6852], ["N", "16f", 0.0932, 0.0874, 0.9483]], "relaxed_in": "BLYP", "starting_structure": "a measured one from the Crystallography Open Database", "before_relaxation": {"space_group": "I4_1/a", "origin_choice": 2, "cell": {"a": 11.495, "c": 13.512}, "sites": [["Sr", "16f", 0.2409, 0.0068, 0.3196], ["Mg", "16f", 0.0063, 0.3931, 0.8193], ["Mg", "16f", 0.0213, 0.4104, 0.5607], ["Mg", "16f", 0.0249, 0.4056, 0.0623], ["Si", "16f", 0.0331, 0.4247, 0.3075], ["N", "16f", 0.0473, 0.0947, 0.4196], ["N", "16f", 0.0554, 0.0783, 0.1985], ["N", "16f", 0.0786, 0.0765, 0.6862], ["N", "16f", 0.0904, 0.0852, 0.9469]]}}, "measured": ["Measured at an unlisted temperature: a = 11.495 Å and c = 13.512 Å (Schmiechen et al., Chemistry of Materials, 2014; COD 4001936). The relaxed volume is 5.1% larger. In the measured cell, the relaxed fractional coordinates put every atom within 0.12 Å of its measured place."], "notes_on_the_results": {"notes": ["Relaxed SrMg₃SiN₄: space group I4_1/a, 72 atoms in the primitive cell, 13.03 Å³ per atom, 3.46 g/cm³", "Neighbours: Sr has 8 N (7 at 2.69 to 3.04 and 1 at 3.50 Å), 8 Mg at 3.21 to 3.56 Å, 3 Si (1 at 3.25, 1 at 3.28 and 1 at 3.31 Å) and 2 Sr at 3.43 Å [3 more N at 3.76 to 3.87 Å]. Mg1 has 5 N (4 at 2.09 to 2.27 and 1 at 2.87 Å) and 1 Si at 2.79 Å. Mg2 has 4 N at 2.02 to 2.21 Å [MgN₄, with angles of 82 to 123°]. Mg3 has 4 N (2 at 2.09, 1 at 2.12 and 1 at 2.29 Å) [MgN₄, with angles of 96 to 121°]. Si has 4 N (2 at 1.79 and 2 at 1.80 Å) [SiN₄ tetrahedron, angles 104 to 116°]. N1 has 1 Si at 1.80 Å, 4 Mg (3 at 2.09 to 2.21 and 1 at 2.87 Å) and 2 Sr at 2.77 and 3.50 Å. N2 and N4 have 1 Si at 1.79 Å, 3 Mg at 2.09 to 2.29 Å and 2 Sr at 2.69 to 2.93 Å. N3 has 1 Si at 1.80 Å, 3 Mg (1 at 2.02, 1 at 2.10 and 1 at 2.13 Å) and 2 Sr at 2.72 and 3.04 Å. The shortest Mg–Mg distance is 2.72 Å and Mg–Si 2.73 Å.", "Formation energy: −1.032 eV per atom, from fcc Sr (space group Fm-3m), hcp Mg (space group P6_3/mmc), Si (space group Fd-3m) and N₂ molecules.", "Magnetism: no moments survive from a start with parallel spins.", "Band gap (BLYP): 2.55 eV, indirect, from a point near k = (0, 0, 0.83) to Γ. The least direct gap is 2.85 eV, at Γ. Here k is in the reciprocal axes of the conventional cell."]}, "run_times": {"this_calculation": ["The learned potential PET-MAD, first guess at the structure, which DFT may not use (72 atoms): 14 s on 4 vCPUs (AMD EPYC).", "BLYP single point, 2 runs (72 atoms): 18 s (4×4×4 k-mesh) and 23 s (16 k-points, spin-polarised) on 16 vCPUs (AMD EPYC).", "BLYP relaxation (72 atoms, 16 k-points, 7 steps): 31 s on 16 vCPUs (Intel Xeon).", "BLYP single point with band energies, 3 runs (72 atoms, 16 k-points): from 17 s (bands at 6 k-points) to 25 s (bands at 14 k-points) on 16 vCPUs, summing to 65 s.", "Together these used 37 vCPU-minutes."]}}